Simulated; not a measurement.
{"formula": "YbBr2", "space_group": "Pbcn", "property": "relaxed structure and formation energy", "method": {"name": "r²SCAN+rVV10", "program": "our DFT code", "known_error": "On compounds with a large volume per atom in our tests, it missed measured formation enthalpies by 0.06 eV per atom and volumes by 1.7% on average."}, "notes": ["The values with spin–orbit coupling rest on a further run, with no atom moved. All the others leave it out. In our tests on six compounds, our DFT code and VASP differed by 0.01 eV per atom on average in the coupling's effect on the formation energy.", "The hull is built from a list of measured and predicted phases of these elements, in the same method. Most of those were relaxed by a learned potential and then loosely by DFT, which in a few left the potential's cell as it was.", "The formation energy is relative to fcc Yb and solid Br₂.", "A real form can lie above another if it is made at high pressure or temperature. DFT can also misrank two forms, as r²SCAN puts rutile above anatase, and hcp Co above bcc.", "r²SCAN binds trivalent Yb too weakly, by about 0.6 eV for each Yb atom beyond its usual error, and divalent YbCl₂ by 0.4, in our tests against measurement.", "With spin–orbit coupling a gap in r²SCAN+rVV10 is usually too narrow, so it needn't be nearer the real one than the gap without."], "values": {"formation_energy_eV_per_atom": -2.167, "energy_above_hull_meV_per_atom": 15, "cohesive_energy_eV_per_atom": 3.9, "band_gap_eV": 0.98, "gap_is_direct": true, "least_direct_gap_eV": 0.98, "density_g_per_cm3": 5.81, "volume_Å3_per_atom": 31.72, "magnetic_order": "none", "formation_energy_with_spin_orbit_eV_per_atom": -2.121, "band_gap_with_spin_orbit_eV": 0.44, "least_direct_gap_with_spin_orbit_eV": 0.44, "dimensions_of_bonding": 3, "is_polar": false, "nearest_neighbours_Å": {"Yb–Br": 2.87}, "neighbours": {"Yb": "6 Br (4 at 2.87 and 2 at 2.89 Å) [YbBr₆ octahedron, angles 84 to 95°]", "Br": "3 Yb (2 at 2.87 and 1 at 2.89 Å)"}, "lowest_mixture_of_other_formulas": [{"formula": "Yb6Br13", "space_group": "C2/c", "share_of_atoms": 0.974, "formation_energy_eV_per_atom": -2.194, "structure_is_by_analogy": true}, {"formula": "Yb", "space_group": "Im-3m", "share_of_atoms": 0.026, "formation_energy_eV_per_atom": -0.03, "lies_below_the_elements_reference": true, "structure_is_from": "the Materials Project"}], "energy_above_that_mixture_meV_per_atom": -29}, "measured": ["Measured on YbBr2 (Pnnm): volume 33.46 Å³/atom (diffraction)."], "structure": {"cell": {"a": 6.518, "b": 8.106, "c": 7.204}, "sites": [["Yb", "4c", 0, 0.1417, 0.25], ["Br", "8d", 0.2476, 0.1112, 0.5781]], "relaxed_in": "r²SCAN+rVV10", "before_relaxation": {"source": "a calculated one from the Materials Project", "space_group": "Pbcn", "cell": {"a": 6.68, "b": 8.132, "c": 7.275}, "sites": [["Yb", "4c", 0, 0.1513, 0.25], ["Br", "8d", 0.2384, 0.1083, 0.579]]}}, "notes_on_the_results": {"notes": ["DFT reaches this structure both by itself and after a learned potential has taken the relaxation's first steps. No distortion of lower symmetry was looked for, except any that an order of spins or orbitals brings, so the crystal may be unstable against one.", "Through its 6 Br, Yb shares edges with 2 Yb, and corners with 8 Yb (Yb–Br–Yb 128 to 129°).", "The crystal lies 15 meV per atom above another structure of this formula, one built by analogy with a form of YbI₂, in space group P-3m1. That structure has a formation energy of −2.183 eV per atom and 31.4 Å³ per atom, and is listed with 3 atoms in its primitive cell. On its own mesh of k-points, that structure's gap is 1.1 eV in r²SCAN+rVV10.", "The relaxed crystal is itself among the listed phases, one from the Materials Project, and the Materials Project or the COD lists a sample in its space group.", "No moments survive from a start with parallel spins.", "The band gap is direct, at Γ. r²SCAN puts ytterbium's filled 4f states too high, so the real gap may be much wider than r²SCAN's."]}, "run_times": {"relaxation_and_ground_state": ["Our DFT code, r²SCAN+rVV10 single point, 6 runs (12 atoms): from 20 s (36 k-points) to 56 s (36 k-points, spin-polarised) on 4 vCPUs (AMD EPYC), summing to 4.1 min.", "Our DFT code, r²SCAN+rVV10 relaxation, 3 runs (12 atoms): from 22 s (48 k-points, 2 steps) to 58 s (48 k-points, 6 steps) on 16 vCPUs (AMD EPYC), summing to 1.8 min.", "Our DFT code, r²SCAN+rVV10 single point with band energies (12 atoms, 72 k-points, bands at 93 k-points): 27 s on 16 vCPUs (AMD EPYC).", "Our DFT code, r²SCAN+rVV10 single point with band energies (12 atoms, 72 k-points, bands at 4 k-points): 24 s on 4 vCPUs (AMD EPYC).", "Our DFT code, r²SCAN+rVV10+SOC single point with band energies, 2 runs (12 atoms, 36 k-points): 61 s (bands at 12 k-points) and 4.7 min (with a search for the band edges over many further k-points) on 16 vCPUs (AMD EPYC).", "Together these used 2.4 vCPU-hours."]}}